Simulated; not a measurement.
{"formula": "NpBr3Cl", "space_group": "Pmma", "property": "magnetic ground state among collinear orders", "method": {"name": "r²SCAN+rVV10", "program": "dft", "known_error": "On compounds of Ce, Yb and the actinides in our tests, it told rightly whether a magnet has a net moment or is an antiferromagnet in 29 of 41, and gave moments to 30 of 43 that have no magnetic order."}, "notes": ["The moments are spins alone, and a site's is that within a sphere whose radius is about 0.4 of its atom's shortest bond.", "A label such as Br1 counts that element's sites, in the structure's order.", "The values with spin–orbit coupling rest on a further run, with no atom moved and the spins started along c. All the others leave it out. A small change in an actinide's spin doesn't show that the coupling matters little.", "A partly filled 5f shell has several states in r²SCAN, and a calculation can end in one that is up to 0.1 eV per atom above the lowest, with another gap and another ranking of the magnetic orders.", "The moments on neptunium are the spins alone, without the orbital moment, which opposes the spin and is usually as large or larger. The real moments on neptunium, and their order, may be quite different, or they may vanish.", "r²SCAN puts the filled 5f levels of neptunium too high and the empty ones too low, so the real gap may be much wider than r²SCAN's, as it was by 1.5 to 2 eV in our tests of three dioxides.", "With spin–orbit coupling a gap in r²SCAN+rVV10 is usually too narrow, so it needn't be nearer the real one than the gap without."], "caution": "Some of these results are doubtful; see the notes after them.", "structure": {"cell": {"a": 8.767, "b": 4.258, "c": 8.879}, "sites": [["Np", "2e", 0.25, 0, 0.2394], ["Br", "2e", 0.25, 0, 0.5388], ["Br", "4j", 0.0347, 0.5, 0.2383], ["Cl", "2e", 0.25, 0, 0.9583]], "relaxed_in": "r²SCAN+rVV10", "starting_structure": "a calculated one from the Alexandria database"}, "values": {"magnetic_order": "antiferromagnetic", "kind_of_order_is_decided_in_this_method": false, "net_moment_μB_per_formula_unit": 0.0, "site_moments_μB": {"Np": [2.86, -2.86], "Br1": [0.06, -0.06], "Br2": [0.03, -0.03], "Cl": [0.05, -0.05]}, "with_spin_orbit": {"sizes_of_spin_moments_μB": {"Np": 2.73}}, "without_it_on_the_same_k_points": {"sizes_of_spin_moments_μB": {"Np": 2.86}}, "list_of_orders_from_another_structure_or_filling": [{"order": "the ground state's order (spins opposed in none of the Np–Np pairs at 4.28 Å, half at 6.08 Å and half at 6.36 Å)", "energy_meV_per_magnetic_atom": -334}, {"order": "spins opposed in all of the Np–Np pairs at 4.28 Å, half at 6.08 Å and half at 6.36 Å", "energy_meV_per_magnetic_atom": -330}, {"order": "parallel spins", "energy_meV_per_magnetic_atom": 0}, {"order": "spins opposed in none of the Np–Np pairs at 4.28 Å, all at 6.08 Å and all at 6.36 Å", "energy_meV_per_magnetic_atom": 0.6}]}, "ground_state": {"method": "r²SCAN+rVV10", "program": "dft", "energy_above_hull_meV_per_atom": 21}, "notes_on_the_results": {"notes": ["By their coarse meshes of k-points, the list's energies can be several meV off.", "The runs in the list of orders had another structure, spin state or filling of the orbitals than the ground state, so their energies don't measure the coupling of its spins.", "Spins are parallel out to 4.26 Å, and opposed in half of the Np–Np pairs at 6.11 Å and in half at 6.37 Å. The spins form alternating (101) layers, 6.2 Å apart.", "This is the lowest state found from 16 collinear starts. The list's distances and energies, per Np, are from rougher runs with fewer k-points, on the structure relaxed from parallel spins. With the two compared states relaxed and with the full k-points, this state lies 337 meV per Np below parallel spins. The list leaves out further states, from +0.7 up.", "Its orders lie further apart than couplings of spins could put them, mostly by their fillings of the 5f orbitals, so the order is in doubt."]}}